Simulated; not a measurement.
{"formula": "LaBiSnO6", "space_group": "P-31c", "property": "lattice thermal conductivity", "of": {"temperature_K": 600}, "method": {"name": "the phonons' Boltzmann equation with three-phonon, four-phonon and isotope scattering, and wave-like tunnelling between branches, on forces from r²SCAN", "program": "The DFT code, phono3py 4.13 and FourPhonon 1.3, with our own scripts for the force constants", "known_error": "In our test of r²SCAN near 300 K on 44 crystals that are bonded in three dimensions, it lay typically 13% above single crystals' measured values and 50% above polycrystals', and one in ten was off by a factor of 2."}, "notes": ["The crystal is taken as perfectly ordered, and any mixing of its elements on one kind of site, as in a solid solution, would usually lower the conductivity, and greatly if their masses differ widely.", "The conductivity is a mean over directions, for the perfect lattice as it is at 0 K, whether or not that survives to this temperature.", "The force constants were fitted to the forces in 78 randomly displaced supercells, with Born charges found by perturbation theory with r²SCAN.", "The strongest bonds set the cubic forces' share, which says little of a loosely held atom.", "The carriers' medians are weighted by the heat that each mode carries, and that of the free path needn't be the product of the other two. These medians follow whichever modes still carry the heat, so more scattering can raise them.", "Branches are counted from the lowest at each wavevector.", "The phonons' mesh has 405 wavevectors, and a listed mode's share of the heat is that of all its equivalent wavevectors together. The modes nearest Γ also stand for the longer waves that the mesh misses, so their shares, and those of the lowest frequencies, depend on the mesh.", "Tunnelling between branches is in the conductivity, and is left out of the shares of the heat and of the medians.", "Wavevectors q are in the reciprocal axes of the conventional cell.", "The vibrations are calculated without spin–orbit coupling, which can shift them with such heavy atoms.", "The remaining notes are on the crystal's structure and ground state.", "The gap in r²SCAN is typically 20 to 30% too narrow, by our tests."], "caution": "Some of these results are doubtful; see the notes after them.", "values": {"conductivity_W_per_m_K": 3.2, "conductivity_by_axis_W_per_m_K": {"a": 3.5, "b": 3.5, "c": 2.6}, "isotopically_pure_conductivity_W_per_m_K": 3.2, "conductivity_in_100_nm_grains_W_per_m_K": 2.6, "conductivity_by_axis_within_one_100_nm_grain_W_per_m_K": {"a": 2.8, "b": 2.8, "c": 2.2}, "frequency_below_which_heat_is_carried_in_100_nm_grains_cm-1": {"50%": 62, "90%": 249}, "percent_of_heat_by_the_lowest_three_branches_in_100_nm_grains": 52, "lattice_thermal_diffusivity_mm2_per_s": 1.2, "isochoric_heat_capacity_MJ_per_m3_K": 2.59, "heat_carriers": {"median_free_path_nm": 17, "median_speed_km_per_s": 2.4, "median_lifetime_ps": 6.4, "percent_of_heat_capacity_that_carries_half_the_heat": 1.1}, "frequency_below_which_heat_is_carried_cm-1": {"50%": 53, "90%": 198}, "percent_of_heat_by_frequency_cm-1": {"0 to 50": 43, "50 to 100": 39, "100 to 150": 6, "150 to 200": 3, "200 to 250": 2, "250 to 300": 2, "300 to 350": 2, "over 350": 4}, "percent_of_heat_by_branch": {"1": 23, "2": 17, "3": 21, "4": 6, "5": 10, "6": 4, "7 to 54": 20}, "modes_that_carry_the_most_heat": [{"branch": 3, "at": "q = (1/9, 0, 0)", "equivalent_wavevectors": 6, "frequency_cm-1": 45, "speed_km_per_s": 5.6, "lifetime_ps": 18, "percent_of_heat": 8.8}, {"branch": 1, "at": "q = (1/9, 0, 1/5)", "equivalent_wavevectors": 12, "frequency_cm-1": 25, "speed_km_per_s": 2.5, "lifetime_ps": 33, "percent_of_heat": 5.3}, {"branch": 3, "at": "q = (1/9, 0, 1/5)", "equivalent_wavevectors": 12, "frequency_cm-1": 53, "speed_km_per_s": 5.1, "lifetime_ps": 7.3, "percent_of_heat": 4.7}, {"branch": 2, "at": "q = (1/9, 0, 1/5)", "equivalent_wavevectors": 12, "frequency_cm-1": 27, "speed_km_per_s": 3.0, "lifetime_ps": 15, "percent_of_heat": 3.6}, {"branch": 1, "at": "q = (1/9, 0, 0)", "equivalent_wavevectors": 6, "frequency_cm-1": 18, "speed_km_per_s": 2.2, "lifetime_ps": 37, "percent_of_heat": 2.8}, {"branch": 2, "at": "q = (1/9, 0, 0)", "equivalent_wavevectors": 6, "frequency_cm-1": 25, "speed_km_per_s": 3.2, "lifetime_ps": 14, "percent_of_heat": 2.2}, {"branch": 5, "at": "q = (1/9, 1/9, 0)", "equivalent_wavevectors": 6, "frequency_cm-1": 77, "speed_km_per_s": 5.1, "lifetime_ps": 7.4, "percent_of_heat": 2.2}, {"branch": 3, "at": "q = (0, 0, 1/5)", "equivalent_wavevectors": 2, "frequency_cm-1": 29, "speed_km_per_s": 4.4, "lifetime_ps": 25, "percent_of_heat": 2.1}], "heat_capacity_weighted_anharmonic_linewidth_percent_of_frequency": 3.0, "cubic_forces_at_classical_thermal_displacements_percent_of_harmonic": 21, "four_phonon_percent_of_heat_carrying_phonons_scattering": 7, "tunnelling_percent_of_conductivity": 13}, "structure": {"cell": {"a": 5.469, "c": 10.428}, "sites": [["La", "2b", 0, 0, 0], ["Bi", "2c", "1/3", "2/3", 0.25], ["Sn", "2d", "2/3", "1/3", 0.25], ["O", "12i", 0.0045, 0.3656, 0.64]], "relaxed_in": "r²SCAN", "starting_structure": "a calculated one from the Alexandria database"}, "ground_state": {"method": "r²SCAN", "program": "dft", "energy_above_hull_meV_per_atom": 36, "magnetic_order": "none"}, "notes_on_the_results": {"notes": ["The conductivity would be 7% higher without four-phonon scattering, and unchanged in the relaxation-time approximation.", "Our own correction for the longest sound waves, which phono3py's mesh samples poorly, gives 12% of the conductivity.", "The grains' walls are taken to scatter every phonon. The conductivity in grains includes 0.41 W/(m K) of tunnelling, which was calculated again with the walls' scattering added to the modes' widths. The values by axis within one grain include tunnelling.", "Tunnelling isn't calculated again for the mean values without four-phonon scattering and with one isotope of each element, but is held at 0.41 W/(m K).", "By the fitted force constants, the lowest optical mode at Γ is 72 cm⁻¹, moving the atoms mostly perpendicular to c, with 52% of its kinetic energy on Bi, 28% on Sn and 20% on O; and the lowest mode of the waves that double the cell, at M, is 27 cm⁻¹, with 48% of its kinetic energy on La, 29% on Bi and 13% on Sn. Under 40 cm⁻¹ the fit can be off by tens of cm⁻¹, and can hide a weak instability. A mode can be low because its atoms are heavy, so these shares needn't show which atom is held most loosely.", "A separate calculation of its harmonic spectrum, by frozen waves, found no imaginary mode at its own wavevectors."]}, "run_times": {"this_property": ["Drawing of randomly displaced supercells: 2 s on 4 vCPUs (AMD EPYC).", "r²SCAN single point, 60 runs: from 8 s (90 atoms, 2 k-points) to 25 s (90 atoms, 2×2×2 k-mesh) on 16 vCPUs (AMD EPYC), summing to 13 min.", "r²SCAN single point, 22 runs: from 12 s (54 atoms, 3 k-points) to 33 s (72 atoms, 3 k-points) on 4 vCPUs (AMD EPYC), summing to 8.2 min.", "r²SCAN DFPT permittivity and Born charges with their ground state (18 atoms, 75 k-points, further k-points of its own for the field's response): 14 s on 16 vCPUs (AMD EPYC).", "phono3py and FourPhonon, phonon Boltzmann transport with three-phonon scattering and randomly sampled four-phonon processes, after a fit of force constants to given forces (18 atoms, 405 three-phonon q-points): 4.9 min on 16 vCPUs (AMD EPYC).", "Together these used 5.3 vCPU-hours."]}}